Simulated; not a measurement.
{"formula": "LaZnSn", "space_group": "P6_3/mmc", "property": "a calculation that gave no result", "of": {"calculation": "the Boltzmann equation for a metal", "settings": {"spin-orbit": true, "functional": "PBEsol"}}, "method": {"name": "An attempt at harmonic phonons and their coupling to the electrons by linear response in PBEsol, with spin–orbit coupling, and then at the Boltzmann equation", "program": "dft"}, "structure": {"cell": {"a": 4.581, "c": 17.359}, "sites": [["La", "2a", 0, 0, 0], ["La", "2b", 0, 0, 0.25], ["Zn", "4f", "1/3", "2/3", 0.1557], ["Sn", "4f", "1/3", "2/3", 0.617]], "relaxed_in": "r²SCAN", "starting_structure": "a calculated one from the Materials Project"}, "ground_state": {"method": "r²SCAN", "program": "dft", "energy_above_hull_meV_per_atom": 0, "magnetic_order": "none"}, "notes_on_the_results": {"notes": ["No value is given. The calculation needed more memory than a run is given here. For the linear response, the crystal was first relaxed again in PBEsol, where its volume is 4.3% smaller and its cell's proportions change by 3%. The second relaxation has no spin–orbit coupling."]}, "run_times": {"this_calculation": ["PBEsol single point, 2 runs (12 atoms): 6 s (50 k-points) and 13 s (363 k-points) on 4 vCPUs (AMD EPYC).", "PBEsol relaxation (12 atoms, 192 k-points, 6 steps): 21 s on 4 vCPUs (AMD EPYC).", "PBEsol+SOC DFPT electron–phonon coupling with its ground state, Boltzmann resistivity and Eliashberg equations, out of memory (12 atoms, 72 k-points, 9-point q-mesh): 63 min on 60 vCPUs (Intel Xeon).", "PBEsol+SOC DFPT electron–phonon coupling with its ground state, Boltzmann resistivity and Eliashberg equations, out of memory (12 atoms, 72 k-points, 9-point q-mesh): 7.0 h on 60 vCPUs (Intel Xeon).", "Together these used 483 vCPU-hours."]}}